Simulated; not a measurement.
{"formula": "CaP4O11", "space_group": "Cmce", "property": "Bader charges", "method": {"name": "r²SCAN, with Bader's analysis of the density", "program": "our DFT code", "known_error": "In our tests on over 100 crystals, our DFT code's and VASP's mean charges of an element differed by 0.01 e in the median, and by about 0.3 e at most, in perchlorates, where our DFT code's match a calculation with all the electrons."}, "notes": ["Sites are numbered by element in the order of the structure's list, and are given only where an element's atoms differ by 0.05 e or more.", "A Bader charge is not an oxidation state: in a salt it's usually smaller, and in an alloy it also counts how the atoms share the space.", "Our own script averages the atoms' charges, and gives any maximum of the density on a bond between two like atoms of a non-metal or metalloid to those atoms.", "The remaining notes are on the crystal's structure and ground state.", "The gap in r²SCAN is typically 20 to 30% too narrow, by our tests."], "structure": {"cell": {"a": 12.715, "b": 12.182, "c": 12.708}, "sites": [["Ca", "8f", 0, 0.2335, 0.0281], ["P", "8d", 0.1792, 0, 0], ["P", "8f", 0, 0.094, 0.2876], ["P", "16g", 0.1736, 0.0619, 0.6622], ["O", "8e", 0.25, 0.3905, 0.25], ["O", "8f", 0, 0.1339, 0.3969], ["O", "8f", 0, 0.1667, 0.1958], ["O", "16g", 0.0979, 0.0096, 0.2697], ["O", "16g", 0.1251, 0.1047, 0.9788], ["O", "16g", 0.1266, 0.1502, 0.601], ["O", "16g", 0.2386, 0.0238, 0.403]], "relaxed_in": "r²SCAN", "starting_structure": "a calculated one from the Materials Project"}, "values": {"mean_charges_e": {"Ca": 1.71, "P": 3.87, "O": -1.56}, "charges_of_unlike_sites_e": {"O1": -1.59, "O2": -1.55, "O3": -1.54, "O4": -1.6, "O5": -1.54, "O6": -1.53, "O7": -1.59}, "mean_basin_volumes_Å3": {"Ca": 12.2, "P": 3.0, "O": 17.7}}, "ground_state": {"method": "r²SCAN", "program": "our DFT code", "energy_above_hull_meV_per_atom": 0, "magnetic_order": "none"}, "notes_on_the_results": {"notes": ["The basins leave out 11% of the cell, where the density is under 0.001 electrons per bohr³."]}, "run_times": {"this_property": ["Our DFT code, r²SCAN single point with Bader charges (64 atoms, 36 k-points): 82 s on 16 vCPUs (Intel Xeon)."]}}